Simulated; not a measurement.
{"formula": "C26H26F2O2Ti", "space_group": "C2", "property": "relaxed structure and formation energy", "method": {"name": "r²SCAN+rVV10", "program": "dft", "known_error": "On molecular and organic crystals with hydrogen in our tests, none with a Hubbard U, it put 14 formation energies 0.1 eV per atom below their measured enthalpies, and made volumes 5% too small, on average. Its competing phases and elements may have used any of our builds. Put on one zero, their energies agreed within 0.13 meV per atom in nine of ten, but about one magnetic run in fifty ended in another state."}, "notes": ["The hull is built from a list of measured and predicted phases of these elements, in the same method. Most of those were relaxed by a learned potential and then loosely by DFT, which in a few left the potential's cell as it was.", "In our tests the cohesive energies of 22 transition metals missed by 0.4 eV per atom on average, and a compound carries its elements' errors in proportion.", "The formation energy leaves out zero-point energy, which matters with so much hydrogen.", "The cohesive energy is relative to free atoms, and not to free molecules.", "An organic compound can lie far above the hull and still keep, since its bonds change only over high barriers.", "The groups are judged by their atoms' distances, and leave out bonds to metals.", "A label such as H1 counts that element's sites, in the structure's order.", "Our list of phases has no other structure of this formula, so none was compared.", "In a crystal of molecules, the gap in r²SCAN+rVV10 was typically 35 to 45% narrower than by G₀W₀ in our tests."], "structure": {"cell": {"a": 20.609, "b": 5.613, "c": 8.891, "beta": 91.21}, "sites": [["Ti", "2a", 0, -0.0019, 0], ["H", "4c", 0.049, 0.5791, 0.8097], ["H", "4c", 0.0528, 0.0816, 0.5335], ["H", "4c", 0.0586, 0.2285, 0.2818], ["H", "4c", 0.068, 0.5332, 0.0702], ["H", "4c", 0.0866, 0.194, 0.7016], ["H", "4c", 0.0786, 0.6529, 0.4573], ["H", "4c", 0.1354, 0.9372, 0.1298], ["H", "4c", 0.1675, 0.3541, 0.4469], ["H", "4c", 0.1653, 0.3716, 0.0202], ["H", "4c", 0.1814, 1.0236, 0.8085], ["H", "4c", 0.2071, 0.5761, 0.1425], ["H", "4c", 0.236, 0.8917, 0.384], ["H", "4c", 0.2508, 0.4102, 0.0065], ["C", "4c", 0.0107, 0.7104, 0.804], ["C", "4c", 0.0134, 0.9323, 0.7297], ["C", "4c", 0.0466, 0.0489, 0.2472], ["C", "4c", 0.0518, 0.6858, 0.1327], ["C", "4c", 0.0699, 0.0306, 0.6464], ["C", "4c", 0.0871, 0.8942, 0.1659], ["C", "4c", 0.1207, 0.668, 0.532], ["C", "4c", 0.1247, 0.8557, 0.6343], ["C", "4c", 0.1705, 0.5007, 0.5263], ["C", "4c", 0.1789, 0.8754, 0.7305], ["C", "4c", 0.2101, 0.4053, 0.0835], ["C", "4c", 0.2245, 0.519, 0.6213], ["C", "4c", 0.2286, 0.7075, 0.7236], ["O", "4c", 0.2166, 0.2145, 0.188], ["F", "4c", 0.063, 0.2166, 0.9461]], "relaxed_in": "r²SCAN+rVV10", "before_relaxation": {"source": "a measured one from the Crystallography Open Database", "space_group": "C2", "cell": {"a": 20.841, "b": 5.681, "c": 8.975, "beta": 91.27}, "sites": [["Ti", "2a", 0, 0, 0], ["H", "4c", 0.0403, 0.5989, 0.814], ["H", "4c", 0.0542, 0.0759, 0.552], ["H", "4c", 0.0536, 0.2089, 0.273], ["H", "4c", 0.0654, 0.5609, 0.085], ["H", "4c", 0.0871, 0.1689, 0.696], ["H", "4c", 0.0878, 0.6549, 0.476], ["H", "4c", 0.1277, 0.9279, 0.139], ["H", "4c", 0.1644, 0.3869, 0.45], ["H", "4c", 0.1702, 0.3719, 0.037], ["H", "4c", 0.1802, 0.9949, 0.802], ["H", "4c", 0.2079, 0.5569, 0.141], ["H", "4c", 0.2428, 0.9109, 0.385], ["H", "4c", 0.2474, 0.4049, 0.016], ["C", "4c", 0.0115, 0.714, 0.8074], ["C", "4c", 0.0147, 0.933, 0.7332], ["C", "4c", 0.0448, 0.0487, 0.2462], ["C", "4c", 0.051, 0.691, 0.132], ["C", "4c", 0.0709, 0.0293, 0.6502], ["C", "4c", 0.0853, 0.8968, 0.1667], ["C", "4c", 0.121, 0.6709, 0.5335], ["C", "4c", 0.1248, 0.8538, 0.6372], ["C", "4c", 0.17, 0.5062, 0.5257], ["C", "4c", 0.1786, 0.8706, 0.7327], ["C", "4c", 0.2097, 0.3987, 0.0868], ["C", "4c", 0.2236, 0.5211, 0.6205], ["C", "4c", 0.2276, 0.7046, 0.7235], ["O", "4c", 0.2176, 0.2085, 0.1884], ["F", "4c", 0.0628, 0.2177, 0.9484]]}}, "values": {"formation_energy_eV_per_atom": -0.252, "energy_above_hull_meV_per_atom": 191, "cohesive_energy_eV_per_atom": 5.05, "band_gap_eV": 2.68, "gap_is_direct": false, "least_direct_gap_eV": 2.73, "density_g_per_cm3": 1.47, "volume_Å3_per_atom": 9.02, "magnetic_order": "none", "covalent_groups_of_non_metals_per_formula_unit": {"C13H13O": 2}, "dimensions_of_bonding": 0, "is_polar": true, "nearest_neighbours_Å": {"H–C": 1.08, "C–O": 1.36, "C–C": 1.39, "Ti–F": 1.86}, "neighbours": {"Ti": "2 F at 1.86 Å (97° apart) and 10 C at 2.36 to 2.45 Å", "H1, H2, H3, H4, H5, H6, H7, H8, H9, H10, H11, H12 and H13": "1 C at 1.08 to 1.10 Å", "C1, C3, C4 and C6": "1 H at 1.08 Å, 2 C at 1.41 to 1.42 Å (C–C–C 108°) and 1 Ti at 2.36 to 2.40 Å", "C2": "3 C (1 at 1.41, 1 at 1.42 and 1 at 1.50 Å) and 1 Ti at 2.45 Å", "C5": "2 H at 1.09 Å (107° apart) and 2 C at 1.50 Å (C–C–C 113°)", "C7, C9, C10 and C12": "1 H at 1.08 to 1.09 Å and 2 C at 1.39 to 1.40 Å (C–C–C 119 to 121°)", "C8": "3 C (1 at 1.39, 1 at 1.40 and 1 at 1.50 Å)", "C11": "3 H (2 at 1.09 and 1 at 1.10 Å) and 1 O at 1.42 Å", "C13": "1 O at 1.36 Å and 2 C at 1.39 and 1.40 Å", "O": "2 C at 1.36 and 1.42 Å (118° apart)", "F": "1 Ti at 1.86 Å"}, "lowest_mixture_of_other_formulas": [{"formula": "CH4", "space_group": "I-43m", "share_of_atoms": 0.526, "formation_energy_eV_per_atom": -0.258, "structure_is_from": "the Materials Project"}, {"formula": "C", "share_of_atoms": 0.351}, {"formula": "(H3O)Ti(H5O2)F6", "space_group": "Pna2_1", "share_of_atoms": 0.079, "formation_energy_eV_per_atom": -1.98, "structure_is_from": "the Materials Project"}, {"formula": "TiO2", "space_group": "Pbcn", "share_of_atoms": 0.026, "formation_energy_eV_per_atom": -3.38, "structure_is_from": "the Materials Project"}, {"formula": "TiOF2", "space_group": "P3_121", "share_of_atoms": 0.018, "formation_energy_eV_per_atom": -3.587, "structure_is_from": "our own calculations"}], "energy_above_that_mixture_meV_per_atom": 191}, "measured": ["Measured at 100 K: a = 20.841 Å, b = 5.681 Å, c = 8.975 Å and β = 91.27° (Inorganic Chemistry, 2010; COD 4314875). The relaxed volume is 3.2% smaller. In the measured cell, the relaxed fractional coordinates put every atom but H within 0.05 Å of its measured place, and every H within 0.26 Å. A measured place of H is often rough, above all where it was found with X-rays, which hardly see H and put it too near the atom that it is bonded to."], "notes_on_the_results": {"notes": ["DFT reaches this structure both by itself and after a learned potential has taken the relaxation's first steps. No distortion of lower symmetry was looked for, except any that an order of spins or orbitals brings, so the crystal may be unstable against one.", "The strongest bonds, judged by their lengths, form separate TiH₂₆C₂₆O₂F₂ groups, and the shortest contact between those is H–F at 2.09 Å. Between atoms other than H it is C–F at 3.12 Å.", "The formation energy is relative to ω-Ti (lower in r²SCAN+rVV10 than its usual form), H₂ molecules, graphite, O₂ molecules and F₂ molecules.", "The TiO₂ in the mixture lies 9 meV per atom below its usual form, which is in space group P4_2/mnm (COD 9001681).", "No moments survive from a start with parallel spins.", "The band gap is indirect, from the zone-boundary point k = (1, 0, −0.5) to the zone-boundary point k = (0.5, 0.5, 0). The least direct gap lies at the zone-boundary point k = (1, 0, −0.5). Here k is in the reciprocal axes of the conventional cell."]}, "run_times": {"relaxation_and_ground_state": ["The learned potential PET-MAD, first guess at the structure, which DFT may not use (57 atoms): 35 s on 4 vCPUs (AMD EPYC).", "r²SCAN+rVV10 single point, 2 runs (57 atoms, 25 k-points, spin-polarised): 15 to 18 s each on 16 vCPUs (AMD EPYC).", "r²SCAN+rVV10 relaxation, 4 runs (57 atoms): from 19 s (15 k-points, 9 steps) to 38 s (25 k-points, 13 steps) on 16 vCPUs (AMD EPYC), summing to 1.7 min.", "r²SCAN+rVV10 single point with band energies, 3 runs (57 atoms, 25 k-points): from 13 s (bands at 15 k-points) to 23 s (bands at 56 k-points) on 16 vCPUs (AMD EPYC), summing to 54 s.", "Together these used 53 vCPU-minutes."]}}